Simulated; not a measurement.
{"formula": "Rh2HfIn", "space_group": "I4/mmm", "property": "plasma frequency and Fermi velocity", "method": {"name": "r²SCAN", "program": "The DFT code and BoltzTraP2 26.3.1", "known_error": "In our tests on 28 metals, its plasma frequencies missed the measured ones by 13% in the median and were mostly too high, most of all in the magnets Fe and FeSn, at 1.7 and 2.6 times the measured."}, "notes": ["BoltzTraP2 interpolated the bands from 288 irreducible k-points. The sums over the Fermi surface are at 300 K, without spin–orbit coupling. The plasma frequency is Drude's, unscreened. All electrons are taken to have one mean free path λ, which isn't calculated. Correlations that make electrons heavier are left out."], "caution": "Some of these results are doubtful; see the notes after them.", "values": {"plasma_frequency_eV": 4.72, "rms_fermi_velocity_1e5_m_per_s": 7.16, "resistivity_times_mean_free_path_1e-16_ohm_m2": 16.0, "lowest_plasma_frequency_eV": 2.18, "highest_plasma_frequency_eV": 7.58, "resistivity_times_mean_free_path_along_best_axis_1e-16_ohm_m2": 6.37, "resistivity_times_mean_free_path_along_worst_axis_1e-16_ohm_m2": 65.3}, "structure": {"cell": {"a": 4.354, "c": 7.016}, "sites": [["Rh", "4d", 0, 0.5, 0.25], ["Hf", "2a", 0, 0, 0], ["In", "2b", 0, 0, 0.5]], "relaxed_in": "r²SCAN", "starting_structure": "a calculated one from the Open Quantum Materials Database"}, "ground_state": {"method": "r²SCAN", "program": "dft", "energy_above_hull_meV_per_atom": 0, "magnetic_order": "none"}, "notes_on_the_results": {"notes": ["The plasma frequency is 2.18 eV in the ab plane and 7.58 along c, with a root mean square of 4.72. On their own k-mesh, these sums have 0.28 states per eV and atom at the Fermi level.", "The resistivity times λ is 65.3 × 10⁻¹⁶ Ω m² in the ab plane and 6.37 along c, with a harmonic mean of 16.0.", "Its free electrons move almost only along one direction. Such a metal often opens a gap by a Peierls distortion, which needs a larger cell or less symmetry than the relaxation allows."]}, "run_times": {"this_property": ["r²SCAN single point with band energies, 3 runs (4 atoms, 9×9×9 k-mesh): from 9 s (bands at 114 k-points) to 15 s (bands at 320 k-points) on 4 vCPUs (AMD EPYC), summing to 36 s.", "BoltzTraP2, band interpolation and Boltzmann transport, 2 runs (4 atoms, 4 bands): 8 s (114 irreducible k-points) and 8 s (288 irreducible k-points) on 4 vCPUs (AMD EPYC).", "Together these used 3.5 vCPU-minutes."]}}